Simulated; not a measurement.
{"formula": "Rb4EuBr6", "space_group": "R-3c", "property": "electric field gradients and quadrupole couplings", "method": {"name": "r²SCAN+rVV10", "program": "dft", "known_error": "In our tests on 74 crystals, none a known magnet or with a U, 83 quadrupole couplings lay typically 10% from the measured ones, but small ones can be far off, and in four salts with nearly degenerate d orbitals Fe's Mössbauer splittings were mostly 1.6 to 3 times too large."}, "notes": ["The gradients are for atoms at rest. Vzz is the tensor's principal value of largest size. A coupling is the size of eQVzz/h, for the isotope's tabulated quadrupole moment Q (Stone, IAEA, INDC(NDS)-0833, 2021). A site's number counts its element's sites in the structure's order.", "Spin–orbit coupling is left out, which can move the gradients at and beside Eu. In our tests it moved some heavy elements' by next to nothing, and Bi's in Bi₂Se₃ by over half.", "We haven't compared a gradient at Eu with measurement, so the known error doesn't cover it.", "The gradients are those of the magnetic state, whose order, uneven filling of the orbitals or slight distortion can give a site a gradient or an asymmetry that the structure's symmetry forbids. Where it makes a site's atoms differ, the largest is given. An NQR line leaves out the hyperfine field of that order, which would split it.", "The remaining notes are on the crystal's structure and ground state.", "r²SCAN can make the volume of a compound of divalent Eu 5% too small.", "r²SCAN puts europium's filled 4f states too high, so the real gap may be much wider than r²SCAN's.", "r²SCAN+rVV10 can choose the wrong magnetic order, or give one to a crystal that really has none."], "caution": "Some of these results are doubtful; see the notes after them.", "structure": {"cell": {"a": 13.194, "c": 16.422}, "sites": [["Rb", "6a", 0, 0, 0.25], ["Rb", "18e", 0.3781, 0, 0.25], ["Eu", "6b", 0, 0, 0], ["Br", "36f", 0.0319, 0.198, 0.3942]], "relaxed_in": "r²SCAN+rVV10", "starting_structure": "a guess, made by putting other elements into another crystal's structure, and relaxing or resizing it with learned potentials"}, "values": {"sites": {"Rb1": {"Vzz_1e21_V_per_m2": -3.09, "asymmetry": 0.0, "isotope": "87Rb", "quadrupole_coupling_size_MHz": 9.97, "highest_NQR_line_MHz": 4.99}, "Rb2": {"Vzz_1e21_V_per_m2": -1.03, "asymmetry": 0.41, "isotope": "87Rb", "quadrupole_coupling_size_MHz": 3.32, "highest_NQR_line_MHz": 1.7}, "Eu": {"Vzz_1e21_V_per_m2": -0.26, "asymmetry": 0.0, "isotope": "151Eu", "quadrupole_coupling_size_MHz": 5.77, "highest_NQR_line_MHz": 1.73}, "Br": {"Vzz_1e21_V_per_m2": 2.49, "asymmetry": 0.95, "Vzz_axis": "at 22° to its shortest bond (to Eu)", "isotope": "79Br", "quadrupole_coupling_size_MHz": 18.6, "highest_NQR_line_MHz": 10.6}}}, "ground_state": {"method": "r²SCAN+rVV10", "program": "dft", "energy_above_hull_meV_per_atom": 9, "magnetic_order": "ferromagnetic", "kind_of_order_is_decided_in_this_method": false}, "notes_on_the_results": {"notes": ["By Löwdin's projections, Br's p orbital along the axis of Vzz holds 1.86 electrons, and the two across it 1.90 each on average. These counts move charge from anions to cations, so they compare only between sites with like neighbours, and to about 0.03 electron. In our tests an imbalance of under 0.2 electron followed the gradient poorly.", "Where the asymmetry is near 1, Vzz's sign and axis say little.", "The remaining notes are on the crystal's structure and ground state.", "The magnetic order is undecided, since the lowest states are too close to rank with confidence. The spins lie 8.1 Å or more apart and hardly couple, so they would be paramagnetic at all but the lowest temperatures."]}, "run_times": {"this_property": ["r²SCAN+rVV10 single point with electric field gradients (22 atoms, 4×4×4 k-mesh, spin-polarised): 69 s on 16 vCPUs (Intel Xeon).", "r²SCAN+rVV10 single point (22 atoms, 4×4×4 k-mesh, spin-polarised): 73 s on 16 vCPUs (Intel Xeon).", "Together these used 38 vCPU-minutes."]}}